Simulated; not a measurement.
{"series": "Crystals of M(C13H25N2)2 (C13H25N2 is CC(=CC(C)=NC(C)(C)C)[N-]C(C)(C)C)", "what_changes": "the metal M, or the crystal's form", "about": "These values are gathered from the members' own records, and the series may have further members that aren't given here. A pair of members is compared in the methods that have both. The methods disagree on it if two put it in opposite orders, each by more than any stated margin, and it's otherwise too close to tell if one is within that margin. Signs are counted likewise. A percentage is null where the mean size is within the margin. Agreement between methods doesn't show that they're right.", "quantities": [{"quantity": "the static energy of sublimation, in kJ/mol", "methods_and_checks": ["Plane-wave PAW DFT in VASP 6.6.1, at 520 eV, without spin–orbit coupling. rev-vdW-DF2 relaxed the crystal, with its cell and in its starting symmetry unless a mode at Γ proved clearly unstable, and the free molecule. r²SCAN-D4, r²SCAN+rVV10 and, in all but the dearest crystals, PBE0-D4 are single points on those structures. The compound is taken to stay this crystal and to evaporate whole: melting, other crystal forms, the loss of a ligand and decomposition weren't calculated, so a value doesn't show that it can be sublimed. In a check against measurements, rev-vdW-DF2 met our marks for enthalpies and temperatures, but missed our mark for changes between like compounds. They're mostly halides, carbonyls, cyclopentadienyls and β-diketonates, with no amide or alkoxide. Some vibrations, single points and gases' shapes were redone after its first scores. On 69 measured crystals the enthalpy's mean error was 13% in rev-vdW-DF2, 13% in r²SCAN-D4, 19% in r²SCAN+rVV10 and 11% in PBE0-D4, with biases of +8%, +3%, +17% and +3%. Part of that is the measurements', as two of one compound differ by 13% on average, in the 39 that have several. In rev-vdW-DF2 the change between 92 like pairs was off by 14 kJ/mol (81% of its mean size), with the right sign in 40 of the 53 changes of 10 kJ/mol or more. On 29, the kelvins at which a measured pressure is reached were off by 8%, 12%, 8% and 12%, in that order of methods, and the pressures by a mean 1.0, 1.6, 1.0 and 1.7 powers of ten. For the 16 metal-organics, hypothetical packings included, log10 of the calculated pressure over the measured one averaged +1.2, +1.9, +0.1 and +2.4, and 9 M(acac)3's entropies of sublimation were 12 to 20% too high, which r²SCAN+rVV10's high enthalpies offset. Hypothetical packings were off by 24% in 25 enthalpies and 15% in 6 temperatures, in rev-vdW-DF2. The worst temperature, ZrBr4's, was off by -44%."], "members": [{"member": "Mg(C13H25N2)2 in P2_1/c, COD 4063132", "rev-vdW-DF2": 148.6, "r²SCAN-D4": 131.4, "r²SCAN+rVV10": 154.3, "PBE0-D4": 121.2}, {"member": "Ca(C13H25N2)2 in P2_1/c, hypothetical, packed as its analogue in COD 4062719", "rev-vdW-DF2": 146.9, "r²SCAN-D4": 127.3, "r²SCAN+rVV10": 151.5, "PBE0-D4": 116.6}, {"member": "Sr(C13H25N2)2 in P2_1/c, COD 4062719", "rev-vdW-DF2": 149.8, "r²SCAN-D4": 129.3, "r²SCAN+rVV10": 154.1, "PBE0-D4": 119.9}, {"member": "Ba(C13H25N2)2 in P2_1/c, COD 4062717", "rev-vdW-DF2": 154.8, "r²SCAN-D4": 134.4, "r²SCAN+rVV10": 158.9, "PBE0-D4": 126.8}], "agreement": {"margin": 2.0, "all methods": {"on_each_member's_sign": {"agree": 4, "disagree": 0}, "on_each_pair's_order": {"agree": 3, "disagree": 0, "too_close_to_tell": 3}}, "r²SCAN-D4 against rev-vdW-DF2": {"on_each_member's_sign": {"agree": 4, "disagree": 0}, "on_each_pair's_order": {"agree": 3, "disagree": 0, "too_close_to_tell": 3}, "mean_difference": -19.4, "mean_absolute_difference_as_percent_of_the_mean_size": 12.9, "mean_absolute_difference_in_changes_between_members_as_percent_of_their_mean_size": 43.0}, "r²SCAN+rVV10 against rev-vdW-DF2": {"on_each_member's_sign": {"agree": 4, "disagree": 0}, "on_each_pair's_order": {"agree": 4, "disagree": 0, "too_close_to_tell": 2}, "mean_difference": 4.67, "mean_absolute_difference_as_percent_of_the_mean_size": 3.1, "mean_absolute_difference_in_changes_between_members_as_percent_of_their_mean_size": 20.5}, "PBE0-D4 against rev-vdW-DF2": {"on_each_member's_sign": {"agree": 4, "disagree": 0}, "on_each_pair's_order": {"agree": 4, "disagree": 0, "too_close_to_tell": 2}, "mean_difference": -28.9, "mean_absolute_difference_as_percent_of_the_mean_size": 19.3, "mean_absolute_difference_in_changes_between_members_as_percent_of_their_mean_size": 42.6}}}]}